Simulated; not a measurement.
{"material": "amorphous SiO₂/largely crystalline HfO₂ with an oxide layer of 75% Lu and 25% Ho", "family": "dipole layers between amorphous silica and largely crystalline hafnia", "design": {"dopant": "Ho", "codopant": "Lu", "share": 75}, "added_cations_1e14_per_cm2": {"Ho": 1.81, "Lu": 5.44}, "method": "Learned potentials made this structure. NEP89 quenched the two films, and PET-MAD relaxed them, and then, with every mass set to 25 u, melted the middle of the stack at 5000 K, held it at 3200 K for 4.5 ps, cooled it to 1400 K in 9 ps and then to 100 K, and relaxed it. r²SCAN in our DFT code at 500 eV (PAW, Γ point, dipole correction) then relaxed it for up to 12 steps, towards 0.12 eV/Å. Atoms tagged 0 stayed where the potentials put them, and those tagged 2 moved as one body. The undoped stacks' and crystalline oxides' values were calculated beforehand in our DFT code, with the same PAW files. A threshold shift is the vacuum step of a blank, which is the same stack with a layer of HfO₂, less this stack's. The learned potential is poor for open 4f shells, so it melted Y in place of Ho, and only the DFT relaxation tells the two apart. There Ho is trivalent, with its 4f electrons held in the core, so their levels are left out of the gap.", "check_against_measurements": "This method missed its check: for six elements, differences between mean shifts were 0.32 V off, where 0.25 was allowed and predicting no change gives 0.44. That supports a large change's direction, and not its size. The other quantities are unchecked. No measured shift was compared for Ho. No measured shift was compared for Lu.", "limits": "There is no silicon channel, gate metal or fixed charge, and the layer was put at the interface by hand. The potentials have no explicit long-range electrostatics. PET-MAD's energies favour large dipoles more than r²SCAN's do, so it probably exaggerates differences between layers. The slab's free faces can set its gap. The melt's height is fixed by an assumed volume for each oxide, which the added thickness mostly repeats.", "note": "This is one small glass. Its step scatters from glass to glass by 0.6 to 1.2 V, depending on the layer, so only the mean of many is a prediction. A state's shares are as our DFT code divides it among the atoms, and another division would give other shares.", "caution": "Some of these results are doubtful; see the notes after them.", "zero_of_the_shifts": "The blank only adds HfO₂ to HfO₂, which should shift nothing, yet its vacuum step lies 0.26 ± 0.05 V from that of the stack with no layer, for an unknown cause. So the zero of these shifts is unsure by about that much, and those from the blank were mostly more negative than the measured ones. This layer's mean shift is negative from the blank and positive from the stack with no layer, so the calculation doesn't show which way it moves a threshold.", "threshold_shift_of_all_cells_V": {"mean": -0.136, "standard_error": 0.077, "cells": 128, "mean_from_the_stack_with_no_layer": 0.129}, "r2SCAN": {"vacuum_step_hafnia_less_silica_eV": -1.157, "slab_gap_eV": 4.125, "highest_filled_state_shares": {"Si": 0.03, "O": 0.91, "Hf": 0.0, "Lu": 0.06, "Ho": 0.0}, "lowest_empty_state_shares": {"Si": 0.04, "O": 0.53, "Hf": 0.28, "Lu": 0.13, "Ho": 0.02}, "threshold_shift_V": -0.537, "largest_force_left_eV_per_angstrom": 0.572, "dopants": {"Ho": {"effective_coordination_number": 4.82, "oxygen_bond_angstrom": 2.269, "share_of_its_oxygens_on_Si": 0.36, "share_of_its_oxygens_on_Hf": 0.73}, "Lu": {"effective_coordination_number": 4.86, "oxygen_bond_angstrom": 2.177, "share_of_its_oxygens_on_Si": 0.5, "share_of_its_oxygens_on_Hf": 0.71}}, "Si_O_Si_bridges": 40, "oxygens_on_one_Si": 16, "O_O_bonds": 0}, "structure_from_the_learned_potentials": {"cell_angstrom": [10.5, 10.5, 29.0], "elements": "Si O O O O O Si O O O O O Si Si O Si O O O Si O O O Si O Si Si Si O O Si Si O Si Si Si O O O Si Si O Si O O Si O O O O O Si O Si O O O O Si O Si O Si O O O O O O O O O O O O O O O Hf Hf O O O O O Hf Hf Hf Hf O O O O O O O Hf O Hf Hf O Hf O Hf Hf O O O O O Hf O O O O O O Hf O O O Hf O O Hf Hf O Hf O O Hf O Hf Hf O Hf O O O O O O Hf Hf O Lu O Ho O Lu O O Ho O O Lu Lu O O O O Lu O Lu", "tags": "11011111001111111000010010000111011000100000100000101010101000101110011111122212122121211121221121222221222111211212211212111112221221221112221111111111111111111111", "positions_angstrom": [[9.675, 1.412, 11.829], [1.971, 4.902, 13.085], [5.498, 1.942, 7.721], [5.57, 7.689, 11.868], [6.633, 3.44, 14.232], [3.716, 7.756, 9.928], [2.537, 6.821, 9.356], [9.043, 7.047, 18.289], [8.62, 5.064, 6.621], [3.021, 6.167, 7.927], [2.357, 0.568, 11.366], [9.549, 4.993, 11.291], [5.049, 8.462, 10.546], [5.741, 4.637, 14.919], [10.36, 6.199, 14.087], [5.767, 6.135, 12.334], [6.853, 5.418, 11.395], [2.45, 4.68, 5.718], [6.457, 4.384, 7.95], [3.416, 8.642, 6.182], [3.221, 0.674, 7.361], [8.237, 5.851, 9.144], [1.993, 8.897, 6.978], [6.089, 3.212, 6.898], [2.403, 1.776, 16.381], [8.752, 9.887, 7.243], [2.376, 6.126, 6.412], [6.188, 8.374, 7.733], [5.011, 3.895, 5.895], [3.983, 1.687, 9.826], [2.807, 5.964, 12.149], [3.938, 0.846, 11.198], [9.232, 0.253, 5.943], [8.301, 5.879, 10.765], [0.89, 1.317, 16.712], [0.744, 7.982, 7.504], [3.233, 3.182, 7.713], [9.786, 8.64, 7.415], [1.126, 7.6, 9.055], [7.53, 5.58, 7.737], [8.826, 3.444, 6.522], [0.48, 1.343, 7.561], [0.002, 1.269, 6.001], [3.533, 9.895, 5.151], [2.102, 5.879, 10.642], [3.462, 3.5, 6.114], [7.404, 2.807, 6.051], [4.726, 8.61, 7.115], [8.807, 0.345, 8.562], [3.287, 2.171, 5.207], [5.993, 5.954, 13.926], [3.953, 1.818, 8.262], [10.371, 10.369, 12.156], [2.821, 0.724, 5.754], [4.31, 5.46, 12.017], [9.991, 2.781, 5.594], [4.644, 1.684, 12.389], [9.069, 2.975, 8.064], [1.192, 5.353, 14.487], [6.768, 6.92, 7.315], [9.789, 1.638, 8.621], [0.836, 6.633, 6.574], [1.289, 0.618, 12.58], [7.237, 9.408, 7.069], [4.732, 9.958, 11.028], [9.93, 1.795, 10.249], [0.51, 2.091, 12.635], [3.229, 7.18, 5.501], [1.272, 0.677, 5.24], [8.719, 7.358, 11.309], [6.694, 10.38, 14.581], [6.129, 8.51, 9.344], [3.891, 5.432, 20.251], [9.213, 5.339, 20.25], [6.358, 8.89, 19.988], [10.193, 5.346, 23.799], [2.136, 5.352, 23.838], [7.704, 3.604, 22.03], [6.286, 1.602, 13.622], [0.988, 0.096, 23.419], [9.086, 5.46, 16.311], [10.23, 3.596, 21.842], [2.137, 8.845, 23.839], [1.036, 3.961, 15.287], [4.937, 5.358, 23.78], [2.614, 8.88, 18.251], [3.568, 8.85, 22.304], [10.182, 3.563, 19.653], [7.565, 5.536, 17.816], [3.831, 8.881, 20.068], [4.939, 1.857, 23.782], [0.281, 2.583, 17.625], [10.23, 7.098, 21.843], [4.978, 7.102, 21.822], [8.968, 1.816, 20.114], [8.535, 3.648, 18.204], [8.821, 5.354, 22.326], [3.341, 9.064, 16.211], [8.82, 1.854, 22.326], [0.988, 7.098, 23.421], [7.706, 7.106, 22.031], [6.229, 0.106, 23.414], [4.937, 8.855, 23.778], [9.988, 7.294, 16.241], [0.989, 3.597, 23.421], [2.45, 0.098, 22.021], [4.978, 3.601, 21.826], [3.689, 7.144, 18.202], [0.962, 5.139, 19.093], [6.346, 4.937, 16.397], [6.23, 3.605, 23.414], [1.008, 1.871, 19.981], [1.003, 7.449, 17.682], [7.377, 5.355, 23.843], [3.911, 1.827, 20.26], [2.452, 3.601, 22.024], [10.193, 8.854, 23.798], [10.48, 0.072, 19.747], [3.667, 3.701, 18.22], [2.139, 1.847, 23.838], [3.889, 0.131, 18.2], [6.23, 7.105, 23.411], [6.469, 7.286, 18.059], [2.136, 0.23, 13.881], [5.126, 7.094, 19.658], [7.813, 8.795, 18.514], [1.178, 0.124, 17.835], [3.569, 1.85, 22.307], [7.38, 1.857, 23.849], [7.702, 0.107, 22.032], [4.968, 3.723, 19.747], [7.377, 8.857, 23.844], [3.568, 5.353, 22.306], [5.23, 0.097, 19.713], [2.449, 7.101, 22.019], [8.82, 8.856, 22.325], [9.11, 8.807, 20.176], [6.312, 5.171, 19.42], [6.194, 2.026, 19.337], [4.977, 0.104, 21.825], [10.197, 1.847, 23.795], [10.228, 0.094, 21.839], [10.494, 6.978, 19.676], [7.849, 1.644, 18.266], [4.158, 4.288, 15.015], [9.455, 3.372, 16.019], [8.244, 1.493, 12.575], [2.514, 5.48, 17.498], [6.513, 10.41, 17.907], [5.08, 10.357, 16.193], [1.145, 8.863, 19.769], [1.953, 6.412, 15.47], [8.814, 10.289, 15.187], [10.429, 1.248, 15.46], [2.339, 7.407, 12.716], [10.495, 6.666, 11.985], [2.634, 1.905, 18.616], [8.014, 1.768, 16.284], [4.781, 1.538, 15.035], [8.412, 8.555, 16.427], [9.077, 0.008, 18.256], [2.137, 8.614, 14.556], [0.12, 8.802, 15.045], [3.01, 2.589, 14.545]]}, "structure_after_r2SCAN": {"cell_angstrom": [10.5, 10.5, 29.0], "elements": "Si O O O O O Si O O O O O Si Si O Si O O O Si O O O Si O Si Si Si O O Si Si O Si Si Si O O O Si Si O Si O O Si O O O O O Si O Si O O O O Si O Si O Si O O O O O O O O O O O O O O O Hf Hf O O O O O Hf Hf Hf Hf O O O O O O O Hf O Hf Hf O Hf O Hf Hf O O O O O Hf O O O O O O Hf O O O Hf O O Hf Hf O Hf O O Hf O Hf Hf O Hf O O O O O O Hf Hf O Lu O Ho O Lu O O Ho O O Lu Lu O O O O Lu O Lu", "tags": "11011111001111111000010010000111011000100000100000101010101000101110011111122212122121211121221121222221222111211212211212111112221221221112221111111111111111111111", "positions_angstrom": [[9.792, 1.278, 11.757], [2.371, 4.33, 12.825], [5.498, 1.942, 7.721], [5.582, 7.559, 11.794], [6.472, 3.35, 13.85], [3.656, 7.74, 9.943], [2.531, 6.757, 9.338], [9.318, 6.66, 17.73], [8.62, 5.064, 6.621], [3.021, 6.167, 7.927], [2.379, 0.527, 11.2], [9.767, 5.181, 11.064], [5.028, 8.393, 10.53], [5.807, 4.508, 14.751], [10.46, 5.373, 13.656], [5.864, 6.005, 12.212], [7.081, 5.402, 11.385], [2.45, 4.68, 5.718], [6.457, 4.384, 7.95], [3.416, 8.642, 6.182], [3.221, 0.674, 7.361], [8.254, 5.959, 9.106], [1.993, 8.897, 6.978], [6.089, 3.212, 6.898], [2.464, 1.238, 15.854], [8.752, 9.887, 7.243], [2.376, 6.126, 6.412], [6.188, 8.374, 7.733], [5.011, 3.895, 5.895], [4.091, 1.645, 9.826], [2.969, 5.498, 11.837], [3.982, 0.784, 11.184], [9.232, 0.253, 5.943], [8.444, 5.994, 10.709], [0.979, 0.7, 16.21], [0.744, 7.982, 7.504], [3.233, 3.182, 7.713], [9.786, 8.64, 7.415], [1.128, 7.572, 9.07], [7.53, 5.58, 7.737], [8.826, 3.444, 6.522], [0.48, 1.343, 7.561], [0.002, 1.269, 6.001], [3.533, 9.895, 5.151], [2.233, 5.544, 10.379], [3.462, 3.5, 6.114], [7.404, 2.807, 6.051], [4.726, 8.61, 7.115], [8.807, 0.345, 8.562], [3.287, 2.171, 5.207], [5.95, 5.874, 13.825], [3.953, 1.818, 8.262], [10.406, 10.182, 12.004], [2.821, 0.724, 5.754], [4.536, 5.214, 11.701], [9.991, 2.781, 5.594], [4.641, 1.551, 12.452], [9.069, 2.975, 8.064], [1.399, 4.795, 14.089], [6.768, 6.92, 7.315], [9.789, 1.638, 8.621], [0.836, 6.633, 6.574], [1.375, 0.354, 12.453], [7.237, 9.408, 7.069], [4.743, 9.876, 11.068], [10.0, 1.778, 10.233], [0.618, 1.843, 12.621], [3.229, 7.18, 5.501], [1.272, 0.677, 5.24], [8.765, 7.463, 11.357], [6.761, 9.937, 14.119], [6.11, 8.485, 9.34], [4.13, 4.968, 19.696], [9.401, 4.902, 19.643], [6.642, 8.487, 19.459], [10.466, 4.897, 23.249], [2.409, 4.903, 23.288], [7.977, 3.155, 21.48], [6.516, 1.389, 13.636], [1.261, -0.353, 22.869], [9.291, 5.005, 15.875], [10.504, 3.146, 21.291], [2.41, 8.396, 23.288], [1.368, 3.475, 15.023], [5.211, 4.909, 23.23], [2.863, 8.395, 17.822], [3.842, 8.402, 21.754], [10.404, 3.084, 19.1], [7.905, 5.098, 17.508], [4.112, 8.42, 19.566], [5.212, 1.408, 23.232], [0.291, 1.951, 17.066], [10.503, 6.649, 21.292], [5.252, 6.654, 21.271], [9.206, 1.374, 19.57], [8.751, 3.174, 17.657], [9.094, 4.904, 21.776], [3.555, 8.564, 15.798], [9.094, 1.405, 21.776], [1.262, 6.649, 22.87], [7.98, 6.656, 21.48], [6.502, -0.343, 22.863], [5.211, 8.406, 23.228], [10.237, 6.759, 15.692], [1.263, 3.148, 22.87], [2.723, -0.351, 21.47], [5.251, 3.152, 21.275], [3.944, 6.68, 17.703], [1.164, 4.678, 18.491], [6.566, 4.56, 16.15], [6.504, 3.156, 22.863], [1.256, 1.442, 19.414], [1.225, 7.096, 17.151], [7.651, 4.906, 23.293], [4.187, 1.383, 19.709], [2.726, 3.152, 21.473], [10.467, 8.405, 23.248], [10.691, -0.37, 19.218], [3.892, 3.219, 17.692], [2.413, 1.398, 23.288], [4.119, -0.352, 17.712], [6.504, 6.656, 22.86], [6.763, 6.848, 17.582], [2.267, -0.304, 13.576], [5.398, 6.64, 19.138], [8.082, 8.384, 17.961], [1.384, -0.423, 17.357], [3.843, 1.401, 21.756], [7.654, 1.408, 23.298], [7.976, -0.342, 21.482], [5.22, 3.265, 19.199], [7.651, 8.408, 23.294], [3.842, 4.904, 21.756], [5.512, -0.33, 19.185], [2.723, 6.652, 21.469], [9.094, 8.407, 21.774], [9.37, 8.357, 19.629], [6.567, 4.75, 19.026], [6.473, 1.582, 18.742], [5.25, -0.345, 21.275], [10.471, 1.398, 23.244], [10.502, -0.355, 21.289], [10.764, 6.558, 19.125], [8.073, 1.199, 17.593], [4.222, 4.198, 14.988], [9.656, 2.952, 15.466], [8.4, 1.319, 12.545], [2.812, 5.016, 16.977], [6.753, 9.953, 17.344], [5.297, 9.827, 15.75], [1.4, 8.394, 19.323], [1.961, 6.012, 15.043], [8.983, 9.61, 14.175], [10.494, 0.44, 15.004], [2.457, 6.921, 12.435], [10.621, 6.804, 12.004], [2.876, 1.423, 18.05], [8.033, 1.464, 15.54], [5.048, 1.265, 15.048], [8.774, 8.197, 15.831], [9.286, -0.403, 17.76], [2.358, 8.14, 14.169], [0.182, 8.012, 14.003], [3.364, 2.369, 14.325]]}, "notes_on_the_results": {"known_limit": "Where our DFT code holds a lanthanide's 4f shell in the core, it uses pslibrary's PAW files with an added f projector. That projector was set by agreement with VASP, so a repeat in VASP isn't wholly independent. "}, "run_times": ["melt and quench of 2 cells with the learned potential PET-MAD, 64 runs (164 atoms): 2,231 to 6,120 s each on 4 vCPUs (AMD EPYC, Intel Xeon).", "r²SCAN relaxation in our DFT code, 128 runs (164 atoms): 119 to 1,340 s each on 16 vCPUs (AMD EPYC, Intel Xeon).", "HSE06 single point in our DFT code, 4 runs (164 atoms): 562 to 1,025 s each on 16 vCPUs (AMD EPYC, Intel Xeon)."]}